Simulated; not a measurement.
{"formula": "Zr4InBiN2", "space_group": "P-6m2", "property": "relaxed structure and formation energy", "method": {"name": "r²SCAN", "program": "dft", "known_error": "On compounds other than oxides and halides in our tests, it missed measured formation enthalpies by 0.06 eV per atom and volumes by 1.6% on average. Its competing phases and elements may have used any of our builds. Put on one zero, their energies agreed within 0.13 meV per atom in nine of ten, but about one magnetic run in fifty ended in another state."}, "notes": ["A learned potential took the relaxation's first steps, and DFT finished it. No distortion of lower symmetry was looked for, except any that an order of spins or orbitals brings, so the crystal may be unstable against one.", "The values with spin–orbit coupling rest on a further run, with no atom moved. All the others leave it out.", "The hull is built from a list of measured and predicted phases of these elements, in the same method. Most of those were relaxed by a learned potential and then loosely by DFT, which in a few left the potential's cell as it was.", "In our tests the cohesive energies of 22 transition metals missed by 0.4 eV per atom on average, and a compound carries its elements' errors in proportion.", "Without spin–orbit coupling, which lowers free atoms of Tl, Pb, Bi and Po, the cohesive energy is too high.", "The states at the Fermi level are averaged over about 0.1 eV.", "A label such as Zr1 counts that element's sites, in the structure's order.", "Our list of phases has no other structure of this formula, so none was compared."], "values": {"formation_energy_eV_per_atom": -1.114, "energy_above_hull_meV_per_atom": 106, "cohesive_energy_eV_per_atom": 5.74, "band_gap_eV": 0.0, "states_at_fermi_level_per_eV_per_atom": 0.59, "unenhanced_sommerfeld_coefficient_mJ_per_K2_per_mol_of_atoms": 1.4, "density_g_per_cm3": 8.34, "volume_Å3_per_atom": 17.84, "magnetic_order": "none", "formation_energy_with_spin_orbit_eV_per_atom": -1.106, "band_gap_with_spin_orbit_eV": 0.0, "states_at_fermi_level_with_spin_orbit_per_eV_per_atom": 0.62, "dimensions_of_bonding": 3, "is_polar": false, "nearest_neighbours_Å": {"Zr–N": 2.27, "Zr–Bi": 3.08, "Zr–In": 3.13}, "neighbours": {"Zr1": "3 N at 2.30 Å, 3 Bi at 3.08 Å and 9 Zr (3 at 3.09 and 6 at 3.38 Å)", "Zr2": "3 N at 2.27 Å, 9 Zr (3 at 3.09 and 6 at 3.38 Å) and 3 In at 3.13 Å", "In": "6 Zr at 3.13 Å and 6 In at 3.38 Å [anticuboctahedron]", "Bi": "6 Zr at 3.08 Å and 6 Bi at 3.38 Å [anticuboctahedron]", "N": "6 Zr (3 at 2.27 and 3 at 2.30 Å) [NZr₆ octahedron, angles 85 to 96°]"}, "lowest_mixture_of_other_formulas": [{"formula": "InZr4N3", "space_group": "P6_3/mmc", "share_of_atoms": 0.5, "formation_energy_eV_per_atom": -1.591, "structure_is_from": "OQMD"}, {"formula": "ZrBi", "space_group": "Cmcm", "share_of_atoms": 0.25, "formation_energy_eV_per_atom": -0.477, "structure_is_from": "the Materials Project"}, {"formula": "Zr2InN", "space_group": "P6_3/mmc", "share_of_atoms": 0.25, "formation_energy_eV_per_atom": -1.223, "structure_is_from": "the Materials Project"}], "energy_above_that_mixture_meV_per_atom": 106}, "structure": {"cell": {"a": 3.377, "c": 14.453}, "sites": [["Zr", "2g", 0, 0, 0.3352], ["Zr", "2h", "1/3", "2/3", 0.1692], ["In", "1a", 0, 0, 0], ["Bi", "1d", "1/3", "2/3", 0.5], ["N", "2i", "2/3", "1/3", 0.2502]], "relaxed_in": "r²SCAN", "before_relaxation": {"source": "a calculated one from the Open Quantum Materials Database", "space_group": "P-6m2", "cell": {"a": 3.353, "c": 14.739}, "sites": [["Zr", "2g", 0, 0, 0.334], ["Zr", "2h", "1/3", "2/3", 0.1669], ["In", "1a", 0, 0, 0], ["Bi", "1d", "1/3", "2/3", 0.5], ["N", "2i", "2/3", "1/3", 0.2481]]}}, "notes_on_the_results": {"notes": ["Through its 3 N, each Zr shares edges with 3 Zr, and corners with 9 Zr (Zr–N–Zr 94 to 179°). That count leaves out In and Bi.", "The formation energy is relative to ω-Zr (lower in r²SCAN than its usual form), tetragonal In, rhombohedral Bi and N₂ molecules.", "No lower state came from starting with parallel or opposed spins."]}, "run_times": {"relaxation_and_ground_state": ["The learned potential PET-MAD, first guess at the structure, which DFT may not use (8 atoms): 15 s on 4 vCPUs (AMD EPYC).", "r²SCAN single point, 11 runs (8 atoms): from 9 s to 32 s (both of those: 363 k-points, spin-polarised, light settings) on 4 vCPUs, summing to 3.6 min.", "r²SCAN single point, 2 runs (16 atoms, spin-polarised, light settings): 8 s (162 k-points) and 13 s (288 k-points) on 16 vCPUs (AMD EPYC).", "r²SCAN relaxation (8 atoms, 363 k-points, 6 steps): 22 s on 4 vCPUs (AMD EPYC).", "r²SCAN relaxation (8 atoms, 900 k-points, 6 steps): 9 s on 16 vCPUs (AMD EPYC).", "r²SCAN single point with band energies (8 atoms, 432 k-points, bands at 144 k-points): 24 s on 4 vCPUs (AMD EPYC).", "r²SCAN single point with density of states (8 atoms, 162 k-points, 1,296-point k-mesh for the density of states): 28 s on 4 vCPUs (Intel Xeon).", "r²SCAN+SOC single point with density of states (8 atoms, 162 k-points, 1,296-point k-mesh for the density of states): 17 s on 16 vCPUs (AMD EPYC).", "Together these used 33 vCPU-minutes."]}}